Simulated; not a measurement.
{"formula": "GaAlSb2", "space_group": "P-4m2", "property": "point defect", "of": {"defect": "Sb on Ga's site"}, "method": {"name": "HSE06 supercell at one k-point, with the atoms relaxed from where r²SCAN+rVV10 left them after a search in PBEsol, and corrected for its size, with r²SCAN+rVV10's changes of energy in a larger supercell of 96 atoms", "program": "VASP 6.6.1, with our DFT code for the band gap and the permittivities, and pydefect 0.10.1 for the correction", "known_error": "This sort of defect wasn't checked systematically, but donors' levels deeper than 0.1 eV were 0.3 eV from measured ones on average, and anion vacancies' 0.5 eV; those tests had no larger supercell and no relaxation in the hybrid."}, "notes": ["Charges from +2 to −4 were calculated, in a supercell of 48 atoms whose images lie 11.5 Å apart. There, at one mean-value k-point, away from Γ, VASP relaxed 25 defect structures with PBEsol, and then, with r²SCAN+rVV10, the best at each charge that the defect held. A relaxation stops, often at its first step in the second functional, once it is predicted to gain under 4 meV more in the first or 8 meV in the second, and that gain is counted. One that runs out of steps may have up to 50 meV left. The size correction (after Kumagai and Oba) uses a static permittivity of 13.6.", "Only the nearest neighbours are listed, so longer bonds may be left out.", "The remaining notes are on the crystal's structure and ground state.", "Without spin–orbit coupling, a narrow gap in r²SCAN+rVV10 of a compound of Sb, Te, Hg or Tl can be too wide as well as too narrow.", "With spin–orbit coupling a gap in r²SCAN+rVV10 is usually too narrow, so it needn't be nearer the real one than the gap without."], "caution": "Some of these results are doubtful; see the notes after them.", "structure": {"cell": {"a": 4.338, "c": 6.129}, "sites": [["Ga", "1a", 0, 0, 0], ["Al", "1c", 0.5, 0.5, 0.5], ["Sb", "2g", 0, 0.5, 0.2487]], "relaxed_in": "r²SCAN+rVV10", "starting_structure": "an ordered model of a disordered alloy, made by putting other elements into a structure from the Materials Project or the Crystallography Open Database and relaxing it with the learned potential PET-OMat"}, "values": {"host_band_gap_eV": 1.1, "stable_charges": [2, 1, 0], "further_charges_may_be_stable": true, "transition_levels": [{"charges": "+2/+1", "above_valence_band_eV": 0.38, "below_conduction_band_eV": 0.72}, {"charges": "+1/0", "above_valence_band_eV": 0.71, "below_conduction_band_eV": 0.39}], "capture_of_a_carrier": {"charge_before": 0, "captures": "hole", "zero_phonon_line_eV": 0.71, "relaxation_energy_eV": 0.11, "mean_phonon_energy_meV": 23, "huang_rhys_factor": null, "classical_barrier_to_nonradiative_capture_eV": null, "emission_peak_if_radiative_eV": 0.6, "emission_width_at_300_K_eV": 0.18}}, "ground_state": {"method": "r²SCAN+rVV10", "program": "our DFT code", "energy_above_hull_meV_per_atom": 4, "magnetic_order": "none"}, "notes_on_the_results": {"notes": ["VASP then relaxed the perfect cell and seven of the defect's structures in HSE06, on the same lattice but without dispersion forces. The perfect cell's atoms moved by up to 0.01 Å, which gained 0.00 eV, and the defect's structures were given the same moves beforehand. The valence-band top is the perfect cell's highest level, moved by r²SCAN's step from its k-point to the true top, and the gap of 1.1 eV is HSE06's by our DFT code. These values leave out spin–orbit coupling, which narrows the ground state's gap by 0.21 eV.", "With r²SCAN+rVV10, VASP also relaxed the states that are stable or nearly so in a larger supercell, of 96 atoms whose images lie 15.0 Å apart, and corrected them likewise. That changed their energies by −0.02 eV at +2, −0.10 eV at +1 and −0.22 eV at 0. HSE06 wasn't run in that cell, and its energies at those charges are given the same changes. A still larger cell might move a level by up to as much again, either way.", "Not every state passed its checks in the larger supercell: at a charge of −1, a carrier that was held in the first cell didn't stay localised there. So that cell gives no settled energy at a charge of −1. Any figure for that charge is only rough, and takes its change from the nearest states that passed, as −0.22 eV at −1.", "As the Fermi level rises through the gap, the defect's charge goes from +2 to +1, then 0. (+2/+1) lies 0.38 eV above the valence-band top and 0.72 eV below the conduction-band bottom. (+1/0) lies 0.71 eV above the valence-band top and 0.39 eV below the conduction-band bottom. It isn't known whether the defect can turn negative.", "At a charge of +2, it has 4 Sb at 2.80 Å, where Ga had 4 Sb at 2.65 Å. At a charge of +1, with one unpaired electron and 79% of the atoms' spin on five Sb, it has 4 Sb at 2.84 to 2.88 Å, where Ga had 4 Sb at 2.65 Å. At a charge of 0, it has 4 Sb at 2.86 to 2.95 Å, where Ga had 4 Sb at 2.65 Å.", "The defect's own relaxation in HSE06 gained 0.01 eV at +2, 0.01 eV at +1, 0.01 eV at 0, 0.02 eV at −1, 0.02 eV at −2, 0.02 eV at −3 and 0.02 eV at −4.", "At a charge of 0 the defect can capture a hole from the valence-band top, which frees 0.71 eV. The atoms then move, and give 0.11 eV to phonons, so the emission peaks at 0.60 eV. By the forces that set off that motion, the phonons' mean energy is 23 meV. That makes the band 0.12 eV wide at half its height in the cold, and 0.18 eV at 300 K. The classical barrier to capture and the Huang–Rhys factor are too sensitive to the small forces that were left on the initial structure to be given. Any error in HSE06's gap passes into these energies. Stiff modes rule the phonons' mean energy, so a Huang–Rhys factor made from it would be a lower bound. In our one test, HSE06 put the emission of C in GaN 0.6 eV too low.", "Another form of this crystal is 1 meV per atom lower, so this one may be unstable to a distortion that this supercell can't hold."]}, "run_times": {"this_property": ["Our DFT code, r²SCAN single point, 2 runs (4 atoms): 5 s (72 k-points) and 13 s (360 k-points) on 4 vCPUs.", "Our DFT code, r²SCAN single point with band energies, 5 runs (4 atoms, 245 k-points): from 7 s (bands at 7 k-points) to 17 s (bands at 100 k-points) on 4 vCPUs, summing to 53 s.", "Our DFT code, HSE06 single point with band energies (4 atoms, 108 k-points, bands at 2 k-points): 31 s on 16 vCPUs (Intel Xeon).", "Our DFT code, r²SCAN DFPT Γ-point phonons, permittivity and Born charges with their ground state (4 atoms, 245 k-points, 1,568-point k-mesh for the density and further k-points of its own for the field's response): 66 s on 16 vCPUs (Intel Xeon).", "pydefect, finite-size charge corrections, 42 runs: 2 to 5 s each on 4 vCPUs, summing to 90 s.", "Its runs, timed or not, include those on the perfect crystal, and the semilocal search for the defect's structures."]}}